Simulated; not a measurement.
{"formula": "Y3Al5O12", "space_group": "Ia-3d", "property": "the optical frequencies, with the atoms that move in each", "method": {"name": "lattice dynamics at Γ, starting from the crystal as relaxed in r²SCAN", "program": "our DFT code", "run_in": "r²SCAN", "as_run": ["Our DFT code calculated the vibrations at Γ by perturbation theory in r²SCAN, for the relaxed crystal."], "in_general": "The harmonic frequencies at the zone centre of the primitive cell are calculated in the ground state's own method and magnetic order, for a metal or an insulator. They leave out the longitudinal shift, anharmonicity and the rest of the zone, so they can't show that a crystal is stable. Against 15 or more crystals' measurements, r²SCAN's and HSE06's highest frequency was typically 2 or 3% off, more if soft. Our DFT code gives the force constants, or VASP the forces on displaced atoms, from which our own scripts take them. The scripts impose the crystal's symmetry and the acoustic sum rule, and find the modes."}, "notes": ["Our DFT code calculated the vibrations at Γ by perturbation theory in r²SCAN, for the relaxed crystal."], "structure": {"cell": {"a": 12.01}, "sites": [["Y", "24c", 0.125, 0, 0.25], ["Al", "16a", 0, 0, 0], ["Al", "24d", 0.375, 0, 0.25], ["O", "96h", 0.0307, 0.0504, 0.6489]], "relaxed_in": "r²SCAN", "starting_structure": "a measured one from the Crystallography Open Database"}, "values": {"lowest_optical_vibration_at_Γ_in_cm⁻¹": 120, "highest_vibration_at_Γ_without_the_longitudinal_shift_in_cm⁻¹": 867}, "notes_on_the_results": {"notes": ["Optical vibrations at Γ in cm⁻¹, each with the element that has the largest share of its kinetic energy: 120 (×3, 83% Y), 132 (×3, 89% Y), 141 (×3, 93% Y), 141 (×3, 94% Y), 147 (×3, 92% Y), 160 (×3, 63% Y), 161 (×2, 68% Y), 167 (50% Y), 175 (76% Y), 177 (×3, 36% Al), 186 (×3, 71% Y), 215 (×3, 74% Y), 217 (×2, 63% Y), 217 (×3, 38% Al), 219 (×3, 44% Y), 223 (×3, 45% Al), 240 (×3, 49% O), 258 (×2, 40% Al), 260 (×3, 62% O), 260 (×3, 45% Y), 260 (60% O), 280 (×3, 65% Al), 283 (×3, 51% O), 289 (×3, 63% O), 293 (×3, 81% O), 301 (×3, 91% O), 308 (×3, 72% O), 311 (×2, 100% O), 317 (55% O), 327 (×3, 47% Al), 331 (86% O), 331 (×3, 55% O), 336 (×2, 75% O), 336 (×2, 55% Al), 353 (×3, 65% O), 365 (×3, 85% O), 366 (×2, 89% O), 367 (100% O), 369 (×3, 55% O), 371 (×3, 66% O), 377 (×3, 77% O), 386 (×3, 93% O), 387 (×3, 77% O), 390 (86% O), 393 (×3, 61% O), 399 (×2, 83% O), 401 (53% Al), 405 (×3, 93% O), 412 (×3, 80% O), 427 (63% O), 433 (×3, 55% O), 434 (×3, 64% O), 434 (×2, 62% O), 437 (×3, 70% O), 444 (66% O), 444 (×2, 54% O), 449 (×3, 92% O), 453 (×3, 73% Al), 469 (82% Al), 469 (×3, 72% O), 471 (×3, 93% O), 471 (×3, 66% Al), 511 (×3, 90% O), 512 (×3, 54% Al), 516 (68% O), 520 (×2, 89% O), 524 (×2, 82% O), 534 (×2, 82% O), 536 (×3, 93% O), 542 (×3, 96% O), 558 (100% O), 564 (×3, 63% O), 569 (×3, 72% O), 578 (×3, 73% O), 597 (×3, 82% O), 612 (×2, 77% O), 645 (73% O), 685 (×3, 65% O), 697 (×3, 65% O), 698 (×3, 65% O), 702 (×3, 73% O), 713 (×2, 100% O), 724 (×3, 59% O), 727 (×3, 65% O), 728 (×3, 92% O), 754 (×3, 69% O), 754 (×2, 74% O), 759 (99% O), 759 (×2, 69% O), 760 (×2, 54% O), 783 (100% O), 784 (×3, 82% O), 790 (×3, 65% O), 794 (×3, 78% O), 847 (68% O), 860 (×3, 67% O), 867 (59% O). In a polar crystal these are the transverse frequencies.", "Each element's frequency in cm⁻¹, if one of its atoms moved in every primitive cell, all in step, with the other atoms held, as a root mean square over sites and directions: Y 217, Al 492 and O 517. The root mean square of all the frequencies at Γ, with the three acoustic ones as zero, is 478 cm⁻¹."]}, "run_times": {"this_calculation": ["Our DFT code, r²SCAN DFPT Γ-point phonons with their ground state (80 atoms, 3×3×3 k-mesh): 3.5 min on 16 vCPUs (Intel Xeon)."]}}